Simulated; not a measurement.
{"formula": "Sr2LaGaO5", "space_group": "Fmmm", "property": "electric field gradients and quadrupole couplings", "method": {"name": "r²SCAN", "program": "dft", "known_error": "In our tests on 74 crystals, 83 quadrupole couplings of various elements lay typically 10% from the measured ones, and within 25% four times in five, though small ones can be far off."}, "notes": ["The gradients are for atoms at rest. Vzz is the tensor's principal value of largest size. A coupling is the size of eQVzz/h, for the isotope's tabulated quadrupole moment Q (Stone, IAEA, INDC(NDS)-0833, 2021). A site's number counts its element's sites in the structure's order.", "The remaining notes are on the crystal's structure and ground state.", "The gap in r²SCAN is typically 20 to 30% too narrow, by our tests."], "caution": "Some of these results are doubtful; see the notes after them.", "values": {"sites": {"Sr1": {"Vzz_1e21_V_per_m2": -2.47, "asymmetry": 0.36, "isotope": "87Sr", "quadrupole_coupling_size_MHz": 18.2, "highest_NQR_line_MHz": 3.0}, "Sr2": {"Vzz_1e21_V_per_m2": -5.31, "asymmetry": 0.02, "isotope": "87Sr", "quadrupole_coupling_size_MHz": 39.1, "highest_NQR_line_MHz": 6.52}, "La": {"Vzz_1e21_V_per_m2": -10.8, "asymmetry": 0.37, "isotope": "139La", "quadrupole_coupling_size_MHz": 53.9, "highest_NQR_line_MHz": 11.4}, "Ga": {"Vzz_1e21_V_per_m2": -4.53, "asymmetry": 0.12, "Vzz_axis": "along c", "isotope": "69Ga", "quadrupole_coupling_size_MHz": 18.7, "highest_NQR_line_MHz": 9.38}, "O1": {"Vzz_1e21_V_per_m2": 1.68, "asymmetry": 0.87, "isotope": "17O", "quadrupole_coupling_size_MHz": 1.04, "highest_NQR_line_MHz": 0.281}, "O2": {"Vzz_1e21_V_per_m2": 4.6, "asymmetry": 0.1, "isotope": "17O", "quadrupole_coupling_size_MHz": 2.85, "highest_NQR_line_MHz": 0.853}, "O3": {"Vzz_1e21_V_per_m2": 4.11, "asymmetry": 0.44, "isotope": "17O", "quadrupole_coupling_size_MHz": 2.54, "highest_NQR_line_MHz": 0.736}}}, "structure": {"cell": {"a": 9.583, "b": 9.702, "c": 11.353}, "sites": [["Sr", "8f", 0.25, 0.25, 0.25], ["Sr", "8g", 0.1734, 0, 0], ["La", "8h", 0, 0.3208, 0], ["Ga", "8i", 0, 0, 0.2486], ["O", "8e", 0.25, 0.25, 0], ["O", "16m", 0, 0.1474, 0.1463], ["O", "16n", 0.1429, 0, 0.356]], "relaxed_in": "r²SCAN", "starting_structure": "a calculated one from the Materials Project"}, "ground_state": {"method": "r²SCAN", "program": "dft", "energy_above_hull_meV_per_atom": 4, "magnetic_order": "none"}, "notes_on_the_results": {"notes": ["By Löwdin's projections, Ga's p orbital along the axis of Vzz holds 0.48 electrons, and the two across it 0.47 each on average. These counts move charge from anions to cations, so they compare only between sites with like neighbours, and to about 0.03 electron. In our tests an imbalance of under 0.2 electron followed the gradient poorly.", "Where the asymmetry is near 1, Vzz's sign and axis say little."]}, "run_times": {"this_property": ["r²SCAN single point with electric field gradients (18 atoms, 144 k-points): 19 s on 4 vCPUs (AMD EPYC).", "r²SCAN single point (18 atoms, 144 k-points): 29 s on 4 vCPUs (AMD EPYC).", "Together these used 3.2 vCPU-minutes."]}}